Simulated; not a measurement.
{"formula": "Sr6Sb2PS", "space_group": "P2_1/c", "property": "band gap", "method": {"name": "HSE06, without phonons or spin–orbit coupling", "program": "dft", "known_error": "In our tests HSE06 left no gap in two magnets that are measured to have one of about 1 eV or more."}, "notes": ["The calculation keeps the crystal's symmetry, so it could miss a gap that needs orbitals or charges to order, or atoms to pair."], "caution": "The crystal's structure or ground state is in some doubt; see the notes after the results.", "structure": {"cell": {"a": 7.524, "b": 8.509, "c": 13.288, "beta": 124.31}, "sites": [["Sr", "4e", 0.124, 0.0458, 0.2496], ["Sr", "4e", 0.2385, 0.6933, 0.0603], ["Sr", "4e", 0.382, 0.1871, 0.0617], ["Sb", "4e", 0.2889, 0.0943, 0.7479], ["P", "2a", 0, 0, 0], ["S", "2d", 0.5, 0, 0.5]], "relaxed_in": "r²SCAN+rVV10", "starting_structure": "a calculated one from the Alexandria database"}, "values": {"band_gap_eV": 0.0}, "ground_state": {"method": "r²SCAN+rVV10", "program": "dft", "energy_above_hull_meV_per_atom": 94, "band_gap_eV": 0.0, "band_gap_with_spin_orbit_eV": 0.0, "magnetic_order": "ferromagnetic", "kind_of_order_is_decided_in_this_method": false}, "notes_on_the_results": {"notes": ["The valence and conduction bands overlap, by at least 0.22 eV.", "It isn't counted as a half-metal in HSE06: the minority spin has a gap of 1.64 eV, but the Fermi level lies at or beyond its upper edge.", "The remaining notes are on the crystal's structure and ground state.", "DFT often gives a metal weak moments that the real one lacks, so this one's may not be real."]}, "run_times": {"this_property": ["HSE06 single point with band energies (20 atoms, 18 k-points, bands at 10 k-points, spin-polarised): 2.1 min on 32 vCPUs (AMD EPYC)."]}}